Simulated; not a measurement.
{"material": "ErAs on c-BN(001)", "family": "contacts to nitride semiconductors", "design": {"semiconductor": "c-BN", "face": "(001)", "contact": "ErAs"}, "name": "ErAs on c-BN(001)", "semiconductor": "c-BN", "semiconductor_face": "(001)", "contact": "ErAs", "contact_structure": "rock salt", "contact_space_group": "Fm-3m", "spin": "none, so any magnetic order is left out", "terminating_element": null, "segregated_element": null, "method": "Periodic cells of alternating semiconductor and contact, each with two interfaces and its own orientation of the contact, which takes the strain. The learned potential PET-MAD chose each cell's endings and arrangement. Our DFT code then relaxed all but the semiconductor's middle in r²SCAN (PAW, 480 eV). A barrier joins r²SCAN's Fermi level to the bulk's HSE06 band edges through the electrostatic potential in that middle, with spin–orbit coupling in the valence edge. It and the interface energy are means of the cell's two interfaces. The interface energy is against the bulk semiconductor and the strained contact, whose strain energy is the learned potential's, at the chemical potentials given, which are in the middle of any range that is left free, and against the pure element for any added atoms. That with no reservoir has each cell at the potentials that favour it least, of those that the two crystals allow. A relaxation has settled once its forces are under 0.12 eV/Å and the next step promises under 0.03 eV, or once they are under 0.35 eV/Å and two steps have gained under 0.03 eV.", "check_against_measurements": {"summary": "This method failed its comparison with measurements on such contacts. Against published electron barriers of 13 contacts on GaN and AlN, it was 1.16 eV off (root mean square), though studies of n-type and p-type layers differ by more than that among themselves. Within one study, the difference between two contacts was 1.00 eV off, which is worse than the 0.42 eV of predicting none. AlGaN₂, BN, most compounds and interface energies are unchecked. That comparison came before the search was made to favour stoichiometric faces, and a rerun of most of its cases was still worse than predicting none. The calculated gaps of GaN and AlN are 3.15 and 5.61 eV, against a measured 3.43 (Liu et al., MRS Proceedings) and 6.02 (Physical Review B 82, 075208, 2010). So these values are this method's, and aren't known to be a real contact's.", "properties": {}}, "known_limit": "Where our DFT code holds a lanthanide's 4f shell in the core, it uses pslibrary's PAW files with an added f projector. That projector was set by agreement with VASP, so a repeat in VASP isn't wholly independent.", "notes": ["with one cell, the barrier is that of the arrangement found, and another search could give a different one", "arsenic's chemical potential is against its layers as r²SCAN relaxed them, which lie much further apart than in grey arsenic", "the 4f electrons of Er are held in the core, as for a trivalent atom", "every interface is clean and at 0 K; the search lets the outer 3 to 4 Å of each crystal mix, which for a reactive metal can take up most or all of the contact, as that may be only 11 Å thick", "the search is short and can miss the lowest arrangement, and the barriers have no image lowering or band bending", "the k-mesh is shifted to leave out the zone's centre, so states at a band's very edge aren't sampled; a negative barrier means that the Fermi level lies in the band, and its size is rough", "VASP supplied the band edges' small steps from the k-mesh to the true extrema, and the spin–orbit shift", "the learned potential was given Y in place of Er", "in choosing the cells, any more or less N than a stoichiometric face has was priced at whichever end of the semiconductor's range of chemical potentials favours it least"], "electron_barrier_eV": 3.67, "hole_barrier_eV": 2.12, "hse06_band_gap_eV": 5.78, "interface_energy_J_per_m2": 3.93, "interface_energy_with_no_reservoir_J_per_m2": 5.14, "values_are": "means over the cells", "cells_without_a_result": 0, "barrier_standard_error_eV": 0.27, "barrier_standard_error_is": "from the 0.27 eV by which such a contact's cells usually scatter", "chemical_potentials_against_the_elements_eV": {"B": -1.32, "N": -1.32, "Er": -1.8, "As": -1.8}, "cells": [{"contact_face": "(100)", "contact_strains_percent": [-0.5, -0.5], "area_angstrom2": 32.6, "formula": "As8B53Er10N54", "electron_barrier_eV": 3.67, "hole_barrier_eV": 2.12, "interface_energy_J_per_m2": 3.93, "rough_electron_barriers_at_the_semiconductors_upper_and_lower_faces_from_the_field_in_its_middle_eV": [3.81, 3.52], "k_mesh": [6, 6, 1], "largest_force_eV_per_angstrom": 0.145, "relaxation_settled": true, "thickest_mixed_layer_angstrom": 0.0, "contact_atoms": 18, "contact_atoms_over_3.6_angstrom_from_the_semiconductors": 11, "structure_from_the_learned_potential": {"lattice_angstrom": [[2.555, 5.11, 0.0], [-5.11, 2.555, 0.0], [1.806, 0.731, 33.533]], "species": ["Er", "As", "As", "Er", "Er", "Er", "B", "N", "N", "N", "N", "B", "B", "B", "B", "B", "N", "N", "N", "N", "N", "B", "B", "B", "B", "B", "N", "N", "N", "N", "N", "B", "B", "B", "B", "B", "N", "N", "N", "N", "N", "B", "B", "B", "B", "B", "N", "N", "N", "N", "N", "B", "B", "B", "B", "B", "N", "N", "N", "N", "N", "B", "B", "B", "B", "B", "N", "N", "N", "N", "N", "B", "B", "B", "B", "B", "N", "N", "N", "N", "N", "B", "B", "B", "B", "B", "N", "N", "N", "N", "N", "B", "B", "B", "B", "B", "N", "N", "N", "N", "N", "B", "B", "B", "B", "B", "N", "N", "N", "N", "N", "B", "B", "Er", "Er", "As", "As", "Er", "Er", "As", "As", "Er", "Er", "As", "As"], "cartesian_positions_angstrom": [[-3.732, 3.76, -14.273], [-1.174, 2.485, -14.101], [-2.44, 6.31, -14.0], [0.116, 5.033, -14.039], [-1.409, 2.456, -11.23], [-2.794, 6.37, -11.108], [-0.042, 5.123, -10.867], [-0.63, 6.302, -10.276], [-2.546, 4.0, -9.989], [-0.065, 1.089, -9.961], [0.067, 3.945, -9.937], [-3.811, 3.828, -9.185], [-1.342, 3.918, -9.072], [-1.224, 6.38, -8.946], [1.125, 3.839, -8.884], [-0.973, 1.222, -8.87], [-1.282, 2.542, -8.166], [-3.823, 2.547, -8.144], [1.251, 2.555, -8.111], [-1.284, 5.125, -8.092], [1.27, 5.118, -8.066], [-2.552, 2.548, -7.217], [-2.573, 5.108, -7.204], [0.004, 2.558, -7.188], [-2.521, 7.658, -7.182], [-0.014, 5.123, -7.157], [-2.558, 3.827, -6.325], [-0.011, 3.831, -6.304], [-2.556, 6.386, -6.311], [0.006, 1.274, -6.307], [-2.554, 1.285, -6.302], [-1.287, 3.832, -5.4], [-3.825, 3.83, -5.4], [1.277, 3.834, -5.396], [-1.278, 1.278, -5.394], [-1.275, 6.387, -5.394], [-3.832, 5.11, -4.51], [-1.278, 2.556, -4.507], [-3.833, 2.554, -4.504], [-1.277, 5.109, -4.506], [1.275, 5.109, -4.506], [-0.001, 5.111, -3.601], [-2.553, 2.555, -3.601], [-2.555, 5.109, -3.605], [-0.0, 0.002, -3.603], [0.0, 2.555, -3.604], [0.0, 6.387, -2.71], [-2.555, 3.832, -2.71], [-2.555, 6.387, -2.71], [0.0, 1.278, -2.71], [0.0, 3.832, -2.71], [1.278, 3.832, -1.807], [-1.278, 1.278, -1.807], [-1.278, 3.832, -1.807], [-1.278, 6.387, -1.807], [-3.832, 3.832, -1.807], [1.278, 5.11, -0.903], [-1.278, 2.555, -0.903], [-1.278, 5.11, -0.903], [-3.832, 2.555, -0.903], [-3.832, 5.11, -0.903], [-2.555, 5.11, 0.0], [0.0, 0.0, 0.0], [0.0, 2.555, 0.0], [0.0, 5.11, 0.0], [-2.555, 2.555, 0.0], [-2.555, 6.387, 0.903], [0.0, 1.278, 0.903], [0.0, 3.832, 0.903], [0.0, 6.387, 0.903], [-2.555, 3.832, 0.903], [-1.278, 3.832, 1.807], [-1.278, 6.387, 1.807], [-3.832, 3.832, 1.807], [1.278, 3.832, 1.807], [-1.278, 1.278, 1.807], [-1.278, 5.11, 2.71], [-3.832, 2.555, 2.71], [-3.832, 5.11, 2.71], [1.278, 5.11, 2.71], [-1.278, 2.555, 2.71], [0.0, 2.556, 3.611], [0.001, 5.11, 3.609], [-2.554, 2.556, 3.615], [-2.555, 5.108, 3.613], [0.002, -0.005, 3.609], [-2.557, 3.835, 4.515], [-2.554, 1.273, 4.506], [0.006, 3.834, 4.507], [0.001, 1.271, 4.51], [-2.556, 6.387, 4.509], [-1.275, 3.843, 5.406], [-1.278, 1.266, 5.407], [-1.276, 6.39, 5.412], [-3.831, 3.833, 5.426], [1.281, 3.829, 5.416], [-1.273, 2.553, 6.275], [-1.281, 5.128, 6.306], [1.28, 5.094, 6.307], [1.268, 2.562, 6.32], [-3.829, 2.547, 6.316], [-0.015, 2.548, 7.205], [-2.537, 2.563, 7.194], [-0.001, 5.11, 7.204], [-2.539, 7.618, 7.272], [-2.572, 5.163, 7.272], [-2.45, 1.276, 8.083], [-0.104, 3.836, 8.087], [-2.552, 3.81, 8.105], [-0.009, 1.298, 8.117], [-2.562, 6.392, 8.153], [-1.34, 3.977, 8.839], [-1.222, 1.148, 8.851], [-3.648, 2.158, 9.769], [1.078, 3.004, 9.801], [-1.557, 4.415, 10.778], [-1.006, 0.733, 10.792], [-1.907, 4.472, 13.554], [-0.658, 0.664, 13.591], [-3.237, 1.949, 13.616], [0.671, 3.187, 13.602], [-3.204, 1.935, 16.462], [0.639, 3.208, 16.449], [-0.652, 0.659, 16.575], [-1.914, 4.485, 16.513]]}, "structure_relaxed_in_r2scan": {"lattice_angstrom": [[2.555, 5.11, 0.0], [-5.11, 2.555, 0.0], [1.822, 0.586, 33.49]], "species": ["Er", "As", "As", "Er", "Er", "Er", "B", "N", "N", "N", "N", "B", "B", "B", "B", "B", "N", "N", "N", "N", "N", "B", "B", "B", "B", "B", "N", "N", "N", "N", "N", "B", "B", "B", "B", "B", "N", "N", "N", "N", "N", "B", "B", "B", "B", "B", "N", "N", "N", "N", "N", "B", "B", "B", "B", "B", "N", "N", "N", "N", "N", "B", "B", "B", "B", "B", "N", "N", "N", "N", "N", "B", "B", "B", "B", "B", "N", "N", "N", "N", "N", "B", "B", "B", "B", "B", "N", "N", "N", "N", "N", "B", "B", "B", "B", "B", "N", "N", "N", "N", "N", "B", "B", "B", "B", "B", "N", "N", "N", "N", "N", "B", "B", "Er", "Er", "As", "As", "Er", "Er", "As", "As", "Er", "Er", "As", "As"], "cartesian_positions_angstrom": [[-3.766, 3.875, -14.226], [-1.215, 2.596, -14.042], [-2.492, 6.427, -14.006], [0.048, 5.148, -13.992], [-1.472, 2.46, -11.191], [-2.84, 6.568, -11.135], [-0.095, 5.168, -10.864], [-0.709, 6.334, -10.315], [-2.531, 3.956, -9.989], [-0.085, 1.107, -9.991], [0.125, 3.962, -10.003], [-3.805, 3.83, -9.176], [-1.306, 3.926, -9.079], [-1.416, 6.384, -8.998], [1.304, 3.836, -8.922], [-0.98, 1.222, -8.874], [-1.271, 2.544, -8.178], [-3.83, 2.552, -8.15], [1.26, 2.55, -8.123], [-1.285, 5.122, -8.114], [1.265, 5.12, -8.076], [-2.559, 2.545, -7.253], [-2.565, 5.094, -7.222], [0.014, 2.558, -7.22], [-2.525, 7.67, -7.197], [-0.018, 5.126, -7.201], [-2.555, 3.821, -6.326], [-0.007, 3.831, -6.32], [-2.555, 6.388, -6.318], [0.004, 1.282, -6.311], [-2.558, 1.285, -6.317], [-1.279, 3.831, -5.417], [-3.829, 3.83, -5.413], [1.276, 3.832, -5.415], [-1.28, 1.282, -5.413], [-1.279, 6.388, -5.413], [-3.83, 5.109, -4.515], [-1.28, 2.556, -4.512], [-3.836, 2.554, -4.512], [-1.278, 5.11, -4.513], [1.276, 5.11, -4.518], [0.002, 5.109, -3.61], [-2.558, 2.555, -3.609], [-2.555, 5.11, -3.61], [-0.003, 0.0, -3.609], [-0.0, 2.555, -3.611], [0.0, 6.387, -2.71], [-2.555, 3.832, -2.71], [-2.555, 6.387, -2.71], [0.0, 1.278, -2.71], [0.0, 3.832, -2.71], [1.278, 3.832, -1.807], [-1.278, 1.278, -1.807], [-1.278, 3.832, -1.807], [-1.278, 6.387, -1.807], [-3.832, 3.832, -1.807], [1.278, 5.11, -0.903], [-1.278, 2.555, -0.903], [-1.278, 5.11, -0.903], [-3.832, 2.555, -0.903], [-3.832, 5.11, -0.903], [-2.555, 5.11, 0.0], [0.0, 0.0, 0.0], [0.0, 2.555, 0.0], [0.0, 5.11, 0.0], [-2.555, 2.555, 0.0], [-2.555, 6.387, 0.903], [0.0, 1.278, 0.903], [0.0, 3.832, 0.903], [0.0, 6.387, 0.903], [-2.555, 3.832, 0.903], [-1.278, 3.832, 1.807], [-1.278, 6.387, 1.807], [-3.832, 3.832, 1.807], [1.278, 3.832, 1.807], [-1.278, 1.278, 1.807], [-1.278, 5.11, 2.71], [-3.832, 2.555, 2.71], [-3.832, 5.11, 2.71], [1.278, 5.11, 2.71], [-1.278, 2.555, 2.71], [0.001, 2.556, 3.614], [-0.0, 5.11, 3.612], [-2.556, 2.557, 3.615], [-2.556, 5.111, 3.615], [0.001, 0.002, 3.614], [-2.557, 3.836, 4.516], [-2.554, 1.277, 4.511], [-0.002, 3.835, 4.513], [0.002, 1.277, 4.516], [-2.555, 6.389, 4.513], [-1.279, 3.84, 5.413], [-1.276, 1.272, 5.412], [-1.278, 6.394, 5.418], [-3.832, 3.834, 5.43], [1.278, 3.83, 5.418], [-1.277, 2.556, 6.295], [-1.28, 5.124, 6.314], [1.28, 5.1, 6.314], [1.273, 2.552, 6.332], [-3.827, 2.561, 6.332], [-0.02, 2.55, 7.206], [-2.534, 2.559, 7.206], [-0.0, 5.111, 7.204], [-2.56, 7.619, 7.256], [-2.55, 5.155, 7.256], [-2.474, 1.273, 8.09], [-0.081, 3.837, 8.088], [-2.542, 3.814, 8.186], [-0.013, 1.296, 8.185], [-2.555, 6.387, 8.141], [-1.288, 3.981, 8.862], [-1.266, 1.13, 8.864], [-3.738, 2.197, 9.63], [1.182, 2.92, 9.634], [-1.266, 4.541, 10.806], [-1.289, 0.577, 10.811], [-1.95, 4.448, 13.639], [-0.652, 0.64, 13.684], [-3.235, 1.909, 13.647], [0.633, 3.177, 13.642], [-3.223, 1.906, 16.493], [0.614, 3.183, 16.487], [-0.666, 0.63, 16.593], [-1.94, 4.458, 16.545]]}}], "notes_on_the_results": {"notes": ["the search could add or remove atoms at the chemical potentials given, as if from a reservoir, and the interface energy includes what that gained; had the two crystals been their only source, with pure elements left over, the same cells would give 5.14 J/m², or less if those elements reacted in turn"]}, "run_times": ["structure search with the learned potential PET-MAD (125 atoms): 544 s on 16 vCPUs (Intel Xeon).", "r²SCAN relaxation in our DFT code (125 atoms): 148 s on 16 vCPUs (AMD EPYC).", "r²SCAN single point in our DFT code (125 atoms): 228 s on 16 vCPUs (AMD EPYC)."]}